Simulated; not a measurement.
{"formula": "AlP3O9", "space_group": "Cc", "property": "relaxed structure and formation energy", "method": {"name": "r²SCAN", "program": "dft", "known_error": "On oxides and halides in our tests, it missed measured formation enthalpies by 0.07 eV per atom and volumes by 1% on average. Its competing phases and elements may have used any of our builds. Put on one zero, their energies agreed within 0.13 meV per atom in nine of ten, but about one magnetic run in fifty ended in another state."}, "notes": ["A learned potential took the relaxation's first steps, and DFT finished it. No distortion of lower symmetry was looked for, except any that an order of spins or orbitals brings, so the crystal may be unstable against one.", "The hull is built from a list of measured and predicted phases of these elements, in the same method. Most of those were relaxed by a learned potential and then loosely by DFT, which in a few left the potential's cell as it was.", "A label such as P1 counts that element's sites, in the structure's order.", "A crystal with this formula and space group has been made, but this one began from another, predicted structure, and needn't have the same arrangement of atoms.", "The formation energy is relative to fcc Al, black P (measured enthalpies usually start from red P or else from white P, which lies higher) and O₂ molecules.", "The gap in r²SCAN is typically 20 to 30% too narrow, by our tests."], "caution": "Some of these results are doubtful; see the notes after them.", "structure": {"cell": {"a": 12.877, "b": 6.328, "c": 9.251, "beta": 126.28}, "sites": [["Al", "4a", 0, 0.2403, 0], ["P", "4a", 0.133, 0.1017, 0.8203], ["P", "4a", 0.2439, 0.4596, 0.7402], ["P", "4a", 0.3652, 0.0895, 0.6772], ["O", "4a", 0.0253, 0.1203, 0.837], ["O", "4a", 0.1094, 0.0323, 0.1719], ["O", "4a", 0.1476, 0.4017, 0.0905], ["O", "4a", 0.171, 0.3312, 0.8008], ["O", "4a", 0.2623, 0.0386, 0.0041], ["O", "4a", 0.2851, 0.2933, 0.6552], ["O", "4a", 0.3576, 0.4392, 0.4027], ["O", "4a", 0.4011, 0.0322, 0.3383], ["O", "4a", 0.4703, 0.1514, 0.6628]], "relaxed_in": "r²SCAN", "before_relaxation": {"source": "a calculated one from the Alexandria database", "space_group": "Cc", "cell": {"a": 13.064, "b": 6.396, "c": 9.376, "beta": 126.26}, "sites": [["Al", "4a", 0, 0.2419, 0], ["P", "4a", 0.1336, 0.1009, 0.8217], ["P", "4a", 0.245, 0.459, 0.742], ["P", "4a", 0.3649, 0.0915, 0.6763], ["O", "4a", 0.028, 0.1248, 0.8404], ["O", "4a", 0.107, 0.0312, 0.1717], ["O", "4a", 0.1462, 0.4058, 0.0934], ["O", "4a", 0.1768, 0.3281, 0.8076], ["O", "4a", 0.2607, 0.0316, 0.0031], ["O", "4a", 0.2867, 0.2958, 0.6568], ["O", "4a", 0.3578, 0.4362, 0.4003], ["O", "4a", 0.4013, 0.0313, 0.336], ["O", "4a", 0.4686, 0.1515, 0.66]]}}, "values": {"formation_energy_eV_per_atom": -2.542, "energy_above_hull_meV_per_atom": 12, "cohesive_energy_eV_per_atom": 5.57, "band_gap_eV": 6.62, "gap_is_direct": false, "least_direct_gap_eV": 6.8, "density_g_per_cm3": 2.88, "volume_Å3_per_atom": 11.69, "magnetic_order": "none", "dimensions_of_bonding": 3, "is_polar": true, "nearest_neighbours_Å": {"P–O": 1.48, "Al–O": 1.86}, "neighbours": {"Al": "6 O at 1.86 to 1.92 Å [AlO₆ octahedron, angles 87 to 94°]", "P1, P2 and P3": "4 O at 1.48 to 1.59 Å", "O1, O2, O3, O7, O8 and O9": "1 P at 1.48 to 1.49 Å and 1 Al at 1.86 to 1.92 Å (P–O–Al 137 to 148°)", "O4, O5 and O6": "2 P at 1.57 to 1.59 Å (144 to 162° apart)"}, "lowest_mixture_of_other_formulas": [{"formula": "P2O5", "space_group": "Pnma", "share_of_atoms": 0.538, "formation_energy_eV_per_atom": -2.118, "structure_is_from": "the Materials Project"}, {"formula": "AlPO4", "space_group": "P3_221", "share_of_atoms": 0.462, "formation_energy_eV_per_atom": -2.86, "structure_is_from": "the Materials Project"}], "energy_above_that_mixture_meV_per_atom": -81}, "measured": ["Measured on Al(PO3)3 (phase not stated): density 2.779 g/cm³.", "Measured on Al(PO3)3 (phase not stated): density 2.78 g/cm³ (298 K).", "Measured on Al(PO3)3 (cubic, I-43d): density 2.71 g/cm³.", "Measured on AlP3O9 (P21/c): volume 13.98 Å³/atom (296 K, diffraction)."], "notes_on_the_results": {"notes": ["Through its 6 O, Al shares corners with 6 P. Through its 4 O, each P shares corners with 2 Al and 2 P (P–O–P 144 to 162°).", "The crystal lies 12 meV per atom above another structure of this formula, a measured one (COD 2225399) in space group P2_1/c. That structure has a formation energy of −2.554 eV per atom and 14.1 Å³ per atom, and is listed with 52 atoms in its primitive cell. On its own mesh of k-points, that structure's gap is 6.8 eV in r²SCAN.", "The relaxed crystal is itself among the listed phases.", "No moments survive from a start with parallel spins.", "The band gap is indirect, from the zone-boundary point k = (0.5, 0.5, −0.5) to Γ. The least direct gap lies at Γ. Here k is in the reciprocal axes of the conventional cell."]}, "run_times": {"relaxation_and_ground_state": ["The learned potential PET-MAD, first guess at the structure, which DFT may not use (26 atoms): 25 s on 4 vCPUs (AMD EPYC).", "r²SCAN single point, 2 runs (26 atoms): 11 s (36 k-points, spin-polarised) and 16 s (144 k-points) on 16 vCPUs (AMD EPYC).", "r²SCAN relaxation (26 atoms, 36 k-points, 6 steps): 13 s on 16 vCPUs (AMD EPYC).", "r²SCAN single point with band energies, 2 runs (26 atoms, 36 k-points): 11 s (bands at 15 k-points) and 17 s (bands at 78 k-points) on 16 vCPUs (AMD EPYC).", "r²SCAN single point with band energies (26 atoms, 36 k-points, bands at 12 k-points): 13 s on 4 vCPUs (AMD EPYC).", "Together these used 21 vCPU-minutes."]}}